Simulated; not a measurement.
{"formula": "InNbO4", "space_group": "P2/c", "property": "point defect", "of": {"defect": "In vacancy"}, "method": {"name": "HSE06 supercell at one k-point, with the atoms relaxed from where r²SCAN left them after a search in PBEsol, and corrected for its size, with r²SCAN's changes of energy in a larger supercell of 240 atoms", "program": "VASP 6.6.1, with our DFT code for the band gap and the permittivities, and pydefect 0.10.1 for the correction", "known_error": "This sort of defect wasn't checked systematically, but donors' levels deeper than 0.1 eV were 0.3 eV from measured ones on average, and anion vacancies' 0.5 eV; those tests had no larger supercell and no relaxation in the hybrid."}, "notes": ["Charges from +3 to −3 were calculated, in a supercell of 96 atoms whose images lie 11.3 Å apart. There, at one mean-value k-point, away from Γ, VASP relaxed 50 defect structures with PBEsol, and then, with r²SCAN, the best at each charge that the defect held. A relaxation stops, often at its first step in the second functional, once it is predicted to gain under 4 meV more in the first or 8 meV in the second, and that gain is counted. One that runs out of steps may have up to 50 meV left. The size correction (after Kumagai and Oba) uses a static permittivity of 16 to 26 by axis.", "At a charge of −1 or above, the vacancy's holes can bond the anions around it in many ways. So further starting structures brought those anions together, or moved one towards the empty site. The most promising new structures, if any, were also relaxed in r²SCAN, and count where it finds them clearly lower. A still lower one isn't ruled out.", "Each charge's spin was chosen at a k-point that splits degenerate levels, and in PBEsol unless another came close there, so a higher one may be the true one. Only the nearest neighbours are listed, so longer bonds may be left out.", "In such a compound of Nb, HSE06's gap may be too wide as well as too narrow, and the levels' depths err with it.", "The remaining notes are on the crystal's structure and ground state.", "In a wide-gap oxide of Ti, V, Nb, Ta, Mo or W, the gap in r²SCAN is typically 0 to 15% below the measured edge of absorption, by our tests."], "caution": "Some of these results are doubtful; see the notes after them.", "structure": {"cell": {"a": 4.858, "b": 5.798, "c": 5.153, "beta": 91.02}, "sites": [["In", "2e", 0, 0.1811, 0.25], ["Nb", "2f", 0.5, 0.6782, 0.25], ["O", "4g", 0.2403, 0.1188, 0.5985], ["O", "4g", 0.2851, 0.3974, 0.0615]], "relaxed_in": "r²SCAN", "starting_structure": "a measured one from the Crystallography Open Database"}, "values": {"host_band_gap_eV": 4.87, "stable_charges": [2, 1, -3], "further_charges_may_be_stable": true, "transition_levels": [{"charges": "+2/+1", "above_valence_band_eV": 1.46, "below_conduction_band_eV": 3.41}, {"charges": "+1/-3", "above_valence_band_eV": 1.69, "below_conduction_band_eV": 3.19}]}, "ground_state": {"method": "r²SCAN", "program": "our DFT code", "energy_above_hull_meV_per_atom": 0, "magnetic_order": "none"}, "notes_on_the_results": {"notes": ["VASP then relaxed the perfect cell and eight of the defect's structures in HSE06, on the same lattice. The perfect cell's atoms moved by up to 0.02 Å, which gained 0.12 eV, and the defect's structures were given the same moves beforehand. The valence-band top is the perfect cell's highest level, moved by r²SCAN's step from its k-point to the true top. The gap of 4.87 eV is HSE06's by our DFT code on r²SCAN's structure, plus the 0.07 eV by which relaxing widened it at the cell's k-point.", "With r²SCAN, VASP also relaxed the states that are stable or nearly so in a larger supercell, of 240 atoms whose images lie 15.5 Å apart, and corrected them likewise. That changed their energies by +0.14 eV at +3, +0.11 eV at +2, +0.10 eV at +1, +0.10 eV at 0, +0.05 eV at −1, +0.02 eV at −2 and −0.02 eV at −3. HSE06 wasn't run in that cell, and its energies at those charges are given the same changes.", "As the Fermi level rises through the gap, the defect's charge goes from +2 to +1, then −3. (+2/+1) lies 1.46 eV above the valence-band top and 3.41 eV below the conduction-band bottom. (+1/−3) lies 1.69 eV above the valence-band top and 3.19 eV below the conduction-band bottom. It takes more than one electron at once (negative U), and there the charge 0 lies 0.32 eV higher, −1 lies 0.23 eV higher and −2 lies 0.37 eV higher.", "Counting from the valence-band top, the study from r²SCAN's energies, in HSE06's gap of 4.80 eV on r²SCAN's structure, has (+3/+2) at 0.32 eV; (+2/+1) at 1.41 eV; (+1/−3) at 1.60 eV.", "At a charge of −3, its 6 nearest O (at first 2.12 to 2.25 Å away) move about 0.15 Å outwards. At a charge of +1, with two unpaired electrons and 94% of the atoms' spin on two O, one O atom nearby moves 1.9 Å, into the empty site, and then has 1 O at 1.22 Å. At a charge of +2, with one unpaired electron and 81% of the atoms' spin on two O, one O atom nearby moves 2.2 Å, into the empty site, and then has 2 O at 1.33 Å.", "At a charge of −1 it can rearrange, but the best such structure that was found misses being stable by 0.23 eV where it comes nearest: its 6 nearest O (at first 2.12 to 2.25 Å away) move by up to 0.2 Å outwards and 0.1 Å inwards, and two O have formed a bond of 1.43 Å.", "The defect's own relaxation in HSE06 gained 0.32 eV at +3, 0.18 eV at +2, 0.05 eV at +1, 0.06 eV at 0, 0.03 eV at −1, 0.04 eV at −2 and 0.03 eV at −3.", "The following capture's numbers are only for information, and aren't settled, since one of its two states isn't counted as stable. At a charge of +1 the defect can capture an electron from the conduction-band bottom, which frees 2.86 eV. The atoms then rearrange, by 14.3 amu^½ Å in mass-weighted distance, and give 1.54 eV to phonons, so the emission peaks at 1.32 eV. Of that relaxation, 0.31 eV is the correction for the cell's size, mostly for the ions' polarisation beyond it. The motion and its forces are only those within the cell. An atom moves by 1.5 Å or more, so that distance is too long if a like site lies nearer. By the forces that set off that motion, the phonons' mean energy is 89 meV, and so the Huang–Rhys factor is 17. That makes the band 0.87 eV wide at half its height in the cold, and 0.90 eV at 300 K. The two states' parabolas cross 0.28 eV up, which is the classical barrier to capture without light. Any error in HSE06's gap passes into these energies. This capture is at the level (+1/0), 2.01 eV above the valence-band top and 2.86 eV below the conduction-band bottom. That isn't among the levels above, since the state at a charge of 0 misses being stable by 0.32 eV where it comes nearest. In that state, with one unpaired electron and 92% of the atoms' spin on two O, its 6 nearest O (at first 2.12 to 2.25 Å away) move by up to 0.2 Å outwards and 0.1 Å inwards, and two O have formed a bond of 1.31 Å.", "The study in r²SCAN has these doubts, which the hybrid hasn't tested. With the Fermi level at the valence-band top, Nb on In's site and a distant vacancy of Nb together cost 2.8 eV less, so there this vacancy may turn into such a pair."]}, "run_times": {"this_property": ["Our DFT code, r²SCAN single point (12 atoms, 72 k-points): 4 s on 4 vCPUs (AMD EPYC 9R45).", "Our DFT code, HSE06 single point with band energies (12 atoms, 36 k-points, bands at 12 k-points): 70 s on 16 vCPUs (AMD EPYC).", "Our DFT code, r²SCAN single point with band energies (12 atoms, 128 k-points, bands at 4 k-points): 10 s on 4 vCPUs (AMD EPYC).", "Our DFT code, r²SCAN DFPT Γ-point phonons, permittivity and Born charges with their ground state (12 atoms, 72 k-points, further k-points of its own for the field's response): 79 s on 4 vCPUs (Intel Xeon Platinum 8375C).", "pydefect, finite-size charge corrections, 78 runs: 2 to 5 s each on 4 vCPUs, summing to 3.5 min.", "Its runs, timed or not, include those on the perfect crystal, and the semilocal search for the defect's structures."]}}